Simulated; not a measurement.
{"subject": "Segregation of Cu as an interstitial, at charge 0, to the Σ19 (331)[1-10] symmetric tilt boundary of Si (diamond)", "series": ["Guests as interstitials at the Σ19 (331)[1-10] symmetric tilt boundary of Si (diamond), in which the guest or its charge changes", "Cu as an interstitial, at charge 0, at the grain boundaries of Si (diamond), in which the boundary changes"], "method": "Plane-wave PAW r²SCAN, at a cutoff of 450 eV, with no spin–orbit coupling, zero-point energy or entropy. The periodic cell has 156 sites and one guest for every 0.97 nm² of the boundary, 10.2 Å from its images. Its size is fixed, and its second boundary is 16.3 Å away. The learned potential PET-MAD proposed forms at the boundary from 76 starts. r²SCAN relaxed 12 of those forms, mostly the likeliest to be lowest, and then 9 distortions of its lowest. The perfect crystal, in a cell of 216 sites, was searched likewise. Throughout, the perfect crystal included, the guest is an added atom. It may prefer another sort of site, which isn't compared here. A guest beside a vacancy wasn't tried, and a large one may lie lower there. Relaxations ran to 0.015 eV/Å, looser than the program's default, on 5 k-points with a Gaussian smearing of 0.01 eV. Each energy is a single point, with a search for lower electronic states, extrapolated to no smearing. The other cells' meshes are about as dense. The other methods are such single points on r²SCAN's lowest structures, scaled to their own volume of Si: HSE06 (360 eV, lengths × 0.999), DD-PBE0 (360 eV, lengths × 1.0024) and PBEsol (360 eV, lengths × 0.9978). DD-PBE0 is the dielectric-dependent hybrid, with 8.5% of exact exchange, from r²SCAN's ε∞ of the crystal. The hybrids' search is the program's lighter one, without its test of stability. Levels are one-electron energies, averaged over the k-points and counted from the perfect crystal's valence edge in the same method. Up to four near the gap are listed, if they lie in it or have a fifth of their weight near the guest. Neighbours are an element's atoms up to 1.25 times as far as its nearest. A Bader charge is left out where the program warned that the basins are ill-defined. A segregation energy is a form's energy less that of the guest's lowest form in the perfect crystal, so a negative one means that the boundary binds it. Whether the guest would dissolve or precipitate isn't tested.", "known_errors": "In our tests on 11 cases in semiconductors, twice the area moved the lowest segregation energy by 0.02 eV on average (5% of the mean size, and at most 0.15 eV). Harder searches on other potentials found a form over 0.05 eV lower, in the bulk or at the boundary, in none of 20 random cases.", "lab_check": "Too few measurements could be compared to pass or fail our segregation energies in semiconductors. The mean error of r²SCAN was 0.62 eV for 3 enthalpies in polycrystalline Si (52% of their size, with all of ours too weakly bound). The median of three of our higher-energy boundaries stood for a polycrystal.", "clean_boundary": {"method": "r²SCAN", "crystal": "diamond", "sigma": 19, "disorientation_deg": 26.53, "energy_J_m2": 0.342, "excess_volume_A": 0.04, "work_of_separation_J_m2": 3.09, "roomiest_hole_radius_A": 2.69, "roomiest_hole_radius_in_the_bulk_A": 2.36, "repeat_in_coincidence_cells": 1, "found_by": "A search of 798 trials on interatomic potentials, ranked by the learned PET-MAD, varied the grains' slide, the boundary's number of atoms and its repeat, at the crystal's composition. r²SCAN relaxed the lowest candidates, and this is the lowest of those that ended soundly, or the simplest that ties with it."}, "gap_of_the_perfect_crystal_eV": {"r²SCAN": 0.77, "HSE06": 1.14, "DD-PBE0": 0.99, "PBEsol": 0.47}, "doubts": ["Some of these results are doubtful; see the notes after them."], "in_the_perfect_crystal": [{"form": "interstitial", "r²SCAN": {"nearest_site_of_the_clean_cell_A": 2.35, "guest_to_neighbours_A": {"Si": [2.42, 2.42, 2.42, 2.42, 2.73, 2.73, 2.73, 2.74, 2.74, 2.74]}, "guest_Voronoi_volume_A3": 15.1, "largest_move_of_the_host_A": 0.06, "guest_Bader_charge_e": 0.1, "cell_moment_muB": 0.01, "levels": [{"eV": 0.78, "filling": 0.5, "share_on_the_guest": 0.08, "share_within_3.2_A": 0.24}]}, "HSE06": {"levels": [{"eV": 1.13, "filling": 0.8, "share_on_the_guest": 0.08, "share_within_3.2_A": 0.24}, {"eV": 1.19, "filling": 0.2, "share_on_the_guest": 0.07, "share_within_3.2_A": 0.2}]}}], "at_the_boundary": [{"form": "interstitial, on the plane", "such_places_per_nm2": 6.19, "r²SCAN": {"nearest_site_of_the_clean_cell_A": 2.38, "guest_to_neighbours_A": {"Si": [2.44, 2.44, 2.48, 2.69, 2.7, 2.87, 2.87]}, "guest_Voronoi_volume_A3": 19.8, "largest_move_of_the_host_A": 0.08, "guest_Bader_charge_e": 0.09, "cell_moment_muB": 0.2, "levels": [{"eV": 0.69, "filling": 0.6, "share_on_the_guest": 0.12, "share_within_3.2_A": 0.36}, {"eV": 0.73, "filling": 0.4, "share_on_the_guest": 0.12, "share_within_3.2_A": 0.34}], "segregation_energy_eV": -0.32}, "HSE06": {"levels": [{"eV": 1.01, "filling": 0.6, "share_on_the_guest": 0.13, "share_within_3.2_A": 0.36}, {"eV": 1.08, "filling": 0.4, "share_on_the_guest": 0.12, "share_within_3.2_A": 0.33}]}}, {"form": "interstitial, 1.7 Å from the plane", "such_places_per_nm2": 6.19, "r²SCAN": {"nearest_site_of_the_clean_cell_A": 2.31, "guest_to_neighbours_A": {"Si": [2.41, 2.43, 2.44, 2.45, 2.58, 2.58, 2.62, 2.69, 2.88, 2.88]}, "guest_Voronoi_volume_A3": 14.7, "largest_move_of_the_host_A": 0.1, "guest_Bader_charge_e": 0.08, "cell_moment_muB": 0.1, "levels": [{"eV": 0.81, "filling": 0.5, "share_on_the_guest": 0.08, "share_within_3.2_A": 0.31}, {"eV": 0.82, "filling": 0.4, "share_on_the_guest": 0.08, "share_within_3.2_A": 0.31}], "segregation_energy_eV": -0.25}}, {"form": "interstitial, 3.4 Å from the plane", "such_places_per_nm2": 6.19, "r²SCAN": {"nearest_site_of_the_clean_cell_A": 2.29, "guest_to_neighbours_A": {"Si": [2.39, 2.39, 2.45, 2.46, 2.59, 2.63, 2.63, 2.72, 2.73, 2.98]}, "guest_Voronoi_volume_A3": 14.8, "largest_move_of_the_host_A": 0.09, "guest_Bader_charge_e": 0.09, "cell_moment_muB": 0.04, "levels": [{"eV": 0.86, "filling": 0.4, "share_on_the_guest": 0.07, "share_within_3.2_A": 0.27}, {"eV": 0.86, "filling": 0.5, "share_on_the_guest": 0.07, "share_within_3.2_A": 0.27}], "segregation_energy_eV": -0.14}}, {"form": "interstitial, 4.4 Å from the plane", "such_places_per_nm2": 6.19, "r²SCAN": {"nearest_site_of_the_clean_cell_A": 2.33, "guest_to_neighbours_A": {"Si": [2.42, 2.44, 2.45, 2.46, 2.57, 2.67, 2.68, 2.82, 2.86, 2.87]}, "guest_Voronoi_volume_A3": 15.2, "largest_move_of_the_host_A": 0.09, "guest_Bader_charge_e": 0.08, "cell_moment_muB": 0.18, "levels": [{"eV": 0.75, "filling": 0.6, "share_on_the_guest": 0.1, "share_within_3.2_A": 0.32}, {"eV": 0.77, "filling": 0.4, "share_on_the_guest": 0.1, "share_within_3.2_A": 0.31}], "segregation_energy_eV": -0.1}}, {"form": "interstitial, 2.2 Å from the plane", "such_places_per_nm2": 6.19, "r²SCAN": {"nearest_site_of_the_clean_cell_A": 2.2, "guest_to_neighbours_A": {"Si": [2.34, 2.43, 2.43, 2.44, 2.57, 2.58, 2.62, 2.77]}, "guest_Voronoi_volume_A3": 15.1, "largest_move_of_the_host_A": 0.14, "guest_Bader_charge_e": 0.06, "cell_moment_muB": 0.18, "levels": [{"eV": 0.85, "filling": 0.6, "share_on_the_guest": 0.08, "share_within_3.2_A": 0.3}, {"eV": 0.86, "filling": 0.4, "share_on_the_guest": 0.08, "share_within_3.2_A": 0.29}], "segregation_energy_eV": -0.08}}, {"form": "interstitial, 4.3 Å from the plane", "such_places_per_nm2": 6.19, "r²SCAN": {"nearest_site_of_the_clean_cell_A": 2.26, "guest_to_neighbours_A": {"Si": [2.37, 2.42, 2.43, 2.45, 2.61, 2.66, 2.67, 2.75, 2.93, 2.94]}, "guest_Voronoi_volume_A3": 15.2, "largest_move_of_the_host_A": 0.11, "cell_moment_muB": 0.17, "levels": [{"eV": 0.77, "filling": 0.6, "share_on_the_guest": 0.09, "share_within_3.2_A": 0.31}, {"eV": 0.79, "filling": 0.4, "share_on_the_guest": 0.09, "share_within_3.2_A": 0.3}], "segregation_energy_eV": -0.03}}], "lowest_form": {"segregation_energy_eV": {"r²SCAN": -0.32, "HSE06": -0.41, "DD-PBE0": -0.36, "PBEsol": -0.23}, "agreement": "The methods agree on the sign. In r²SCAN, HSE06, DD-PBE0 and PBEsol the boundary binds the guest. They span 0.18 eV, or 44% of the largest."}, "structure": {"about": "The lowest form at the boundary, relaxed in r²SCAN, in Å, from the guest outwards. The boundary is normal to z.", "cell": [[5.774, 8.39, 0.0], [-5.774, 8.39, 0.0], [0.0, 0.0, 32.549]], "atoms": "Cu 0.00 0.00 0.00; Si -0.58 2.04 1.22; Si -0.58 2.03 -1.22; Si 1.28 -2.12 0.00; Si -0.59 0.13 2.62; Si -0.59 0.13 -2.63; Si 1.33 -1.19 2.25; Si 1.33 -1.19 -2.25; Si -2.50 -2.14 0.00; Si -2.52 -1.18 2.22; Si -2.52 -1.18 -2.22; Si -0.60 -3.50 0.00; Si 1.36 3.28 1.65; Si 1.36 3.28 -1.65; Si 3.26 1.98 1.19; Si 3.26 1.98 -1.19; Si 3.26 0.12 2.61; Si 3.26 0.12 -2.61; Si -2.55 3.28 1.64; Si -2.55 3.28 -1.64; Si 3.25 -3.47 0.00; Si -0.58 1.03 4.84; Si -0.59 1.03 -4.85; Si 1.34 -2.88 3.94; Si 1.34 -2.88 -3.94; Si 1.34 4.91 0.00; Si -4.44 0.12 2.61; Si -4.44 0.12 -2.61; Si -0.59 -5.13 1.65; Si -0.59 -5.13 -1.65; Si -2.51 -2.86 3.92; Si -2.51 -2.86 -3.92; Si -0.59 -4.21 3.76; Si -0.59 -4.21 -3.76; Si 1.34 4.19 3.76; Si 1.34 4.19 -3.76; Si 1.34 2.35 5.19; Si 1.34 2.35 -5.19; Si 3.26 1.03 4.82; Si 3.26 1.03 -4.82; Si -2.51 4.18 3.75; Si -2.51 4.18 -3.76; Si -2.51 2.35 5.19; Si -2.51 2.35 -5.20; Si -0.59 6.23 0.00; Si -0.58 -0.69 6.46; Si -0.58 -0.69 -6.46; Si 1.34 -2.01 6.13; Si 1.34 -2.01 -6.13; Si -4.44 1.03 4.82; Si -4.44 1.03 -4.82; Si 1.33 -6.41 1.19; Si 1.33 -6.41 -1.19; Si -0.59 5.52 3.91; Si -0.59 5.52 -3.91; Si -2.51 -2.00 6.12; Si -2.51 -2.00 -6.12; Si 3.26 -0.69 6.45; Si 3.26 -0.69 -6.45; Si -0.59 7.21 2.21; Si -0.59 7.21 -2.21; Si -4.44 -0.69 6.45; Si -4.44 -0.69 -6.45; Si -0.59 -6.04 5.19; Si -0.59 -6.04 -5.20; Si 1.34 3.25 7.35; Si 1.34 3.25 -7.36; Si -2.51 3.25 7.36; Si -2.51 3.25 -7.36; Si 1.34 -3.82 7.65; Si 1.34 -3.82 -7.66; Si -0.58 0.19 8.65; Si -0.58 0.19 -8.65; Si -0.59 6.39 6.11; Si -0.59 6.39 -6.11; Si -2.51 -3.81 7.64; Si -2.51 -3.81 -7.65; Si -0.59 4.58 7.64; Si -0.59 4.58 -7.64; Si -0.59 -5.15 7.36; Si -0.59 -5.15 -7.36; Si 1.34 1.52 8.93; Si 1.34 1.52 -8.93; Si 3.26 0.19 8.65; Si 3.26 0.19 -8.65; Si -2.51 1.52 8.93; Si -2.51 1.52 -8.93; Si -4.44 0.19 8.64; Si -4.44 0.19 -8.65; Si -0.59 -1.63 10.18; Si -0.59 -1.63 -10.18; Si 1.34 -2.94 9.85; Si 1.34 -2.94 -9.85; Si -2.51 -2.94 9.84; Si -2.51 -2.94 -9.84; Si 3.26 -1.63 10.18; Si 3.26 -1.63 -10.18; Si -4.44 -1.63 10.18; Si -4.44 -1.63 -10.18; Si -0.59 5.45 9.84; Si -0.59 5.45 -9.84; Si -0.59 -6.87 8.93; Si -0.59 -6.87 -8.93; Si 1.34 2.42 11.09; Si 1.34 2.42 -11.09; Si -2.51 2.42 11.09; Si -2.51 2.42 -11.09; Si -0.59 3.74 11.46; Si -0.59 3.74 -11.47; Si -0.59 -0.76 12.38; Si -0.59 -0.76 -12.38; Si 1.34 -4.66 11.47; Si 1.34 -4.66 -11.47; Si 1.34 0.58 12.53; Si -0.59 -5.97 11.09; Si 1.34 0.58 -12.53; Si -0.59 -5.97 -11.10; Si -2.51 -4.65 11.47; Si -2.51 -4.65 -11.47; Si -2.51 0.58 12.53; Si -2.51 0.58 -12.53; Si 3.26 -0.76 12.37; Si 3.26 -0.76 -12.37; Si -4.43 -0.76 12.37; Si -4.43 -0.76 -12.37; Si 5.19 0.58 12.53; Si 5.19 0.58 -12.53; Si 1.34 -3.75 13.68; Si 1.34 -3.75 -13.68; Si -0.59 -2.45 14.07; Si -0.59 -2.45 -14.08; Si -2.51 -3.74 13.68; Si -2.51 -3.74 -13.68; Si -0.59 4.65 13.68; Si -0.59 4.65 -13.68; Si 3.26 -2.45 14.07; Si 3.26 -2.45 -14.08; Si 1.34 1.51 14.62; Si 1.34 1.51 -14.62; Si -2.51 1.51 14.62; Si -2.51 1.51 -14.62; Si 1.34 5.94 14.07; Si 1.34 5.94 -14.08; Si -0.59 2.78 15.08; Si -0.59 2.78 -15.09; Si 3.26 2.78 15.08; Si 3.26 2.78 -15.09; Si 1.34 -5.61 15.09; Si 1.34 -5.61 -15.09; Si -0.59 -6.88 14.62; Si -0.59 -6.88 -14.62; Si 1.34 -0.12 16.27; Si -0.59 -1.45 16.27; Si -2.51 -0.12 16.27; Si 3.26 -1.45 16.27; Si -4.44 -1.45 16.27; Si 5.19 -0.12 16.27"}, "notes_on_the_results": {"doubts": ["In DD-PBE0, in the perfect crystal and at the boundary, the program questioned a state or an energy (uneven_filling)."]}, "run_times": ["relaxations with the learned potential PET-MAD, which propose the guest's sites, 2 runs (156 to 216 atoms): 232 to 328 s each on 16 vCPUs (AMD EPYC).", "r²SCAN relaxation, 22 runs (156 to 216 atoms): 112 to 2,359 s each on 8 vCPUs (AMD EPYC).", "r²SCAN relaxation, in which at least one calculation stopped for want of memory, 10 runs: 134 to 1,379 s each on 8 vCPUs (AMD EPYC).", "r²SCAN relaxation, 2 runs (217 atoms): 432 to 669 s each on 16 vCPUs (AMD EPYC).", "r²SCAN relaxation, 5 runs (157 to 217 atoms): 24 to 45 s each on one H200.", "r²SCAN relaxation, 3 runs (157 to 217 atoms): 39 to 54 s each on one H100.", "r²SCAN single point, with a search for lower electronic states, in the DFT code, 2 runs (216 to 217 atoms): 15 to 20 s each on one H200.", "r²SCAN band edges of the perfect crystal (2 atoms): 3 s on 16 vCPUs (AMD EPYC).", "HSE06 stresses of the perfect crystal, for its lattice, in the DFT code (2 atoms): 7 s on 16 vCPUs (AMD EPYC).", "HSE06 single point, with a search for lower electronic states, in the DFT code, 2 runs (156 to 217 atoms): 20 to 153 s each on one H200.", "HSE06 single point, with a search for lower electronic states, in the DFT code, 2 runs (157 to 216 atoms): 35 to 40 s each on one H100.", "HSE06 band edges of the perfect crystal (2 atoms): 5 s on 16 vCPUs (AMD EPYC).", "r²SCAN electronic permittivity of the perfect crystal (2 atoms): 3 s on 16 vCPUs (AMD EPYC).", "DD-PBE0 stresses of the perfect crystal, for its lattice, in the DFT code (2 atoms): 12 s on 16 vCPUs (AMD EPYC).", "DD-PBE0 single point, with a search for lower electronic states, in the DFT code, 3 runs (156 to 217 atoms): 20 to 33 s each on one H200.", "DD-PBE0 band edges of the perfect crystal (2 atoms): 5 s on 16 vCPUs (AMD EPYC).", "PBEsol stresses of the perfect crystal, for its lattice, in the DFT code (2 atoms): 3 s on 16 vCPUs (AMD EPYC).", "PBEsol single point, with a search for lower electronic states, in the DFT code, 2 runs (216 to 217 atoms): 14 to 17 s each on one H200.", "PBEsol band edges of the perfect crystal (2 atoms): 4 s on 16 vCPUs (AMD EPYC).", "r²SCAN single point, with a search for lower electronic states, in the DFT code, 7 runs (156 to 157 atoms): 390 to 1,535 s each on 8 vCPUs (AMD EPYC).", "DD-PBE0 single point, with a search for lower electronic states, in the DFT code (157 atoms): 36 s on one H100.", "PBEsol single point, with a search for lower electronic states, in the DFT code, 2 runs (156 to 157 atoms): 237 to 496 s each on 8 vCPUs (AMD EPYC)."]}